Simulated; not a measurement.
{"formula": "V2MoO8", "space_group": "Cm", "property": "phonon spectrum", "method": {"name": "harmonic phonons by finite displacements in r²SCAN+rVV10", "program": "Our DFT code for the forces and phonopy 4.13 for the interpolation, with our own scripts for the force constants and sums", "known_error": "In our tests of r²SCAN, 11 of 136 crystals with a measured structure had an imaginary mode, and in 7 crystals whose lowest mode was at 20i to 73i cm⁻¹, VASP's lay within 9 cm⁻¹ of it."}, "notes": ["The force constants are from frozen waves at 6 distinct wavevectors, on a superlattice that is at least 7 Å across.", "The LO–TO splitting is from Born charges and ε∞ found by perturbation theory in our DFT code with r²SCAN.", "The optical frequencies at Γ are without the shift of the longitudinal modes.", "The zone's boundary is listed only where a wave doubles the cell.", "The dispersion's lines are in the reciprocal axes of the conventional cell, and run from Γ up to the wave that doubles the primitive cell. A point with * is interpolated, which is least sure for the lowest branches, and can make a real mode imaginary. At ζ = 0 the longitudinal modes have their shift for that direction. On a superlattice under 10 Å across, a low mode with * can be off by half or more, as one was in our test of HfVGe.", "A negative frequency is an imaginary one.", "Wavevectors q are in the reciprocal axes of the conventional cell.", "The remaining notes are on the crystal's structure and ground state.", "The gap in r²SCAN+rVV10 is typically 20 to 30% too narrow, by our tests."], "caution": "Some of these results are doubtful; see the notes after them.", "structure": {"cell": {"a": 18.887, "b": 3.633, "c": 4.149, "beta": 89.89}, "sites": [["V", "2a", 0, 0, 0], ["V", "2a", 0.3788, 0, 0.7864], ["Mo", "2a", 0.1889, 0, 0.8064], ["O", "2a", 0.0019, 0, 0.3804], ["O", "2a", 0.0907, 0, 0.891], ["O", "2a", 0.1891, 0, 0.3983], ["O", "2a", 0.2881, 0, 0.8865], ["O", "2a", 0.3781, 0, 0.4059], ["O", "2a", 0.4812, 0, 0.9015], ["O", "2a", 0.6897, 0, 0.9081], ["O", "2a", 0.8983, 0, 0.8864]], "relaxed_in": "r²SCAN+rVV10", "starting_structure": "a calculated one from the Alexandria database"}, "values": {"has_imaginary_modes": true, "most_imaginary_frequency_cm-1": -120, "most_imaginary_at": "q = (0, 0, 1/2)", "highest_frequency_cm-1": 1092, "optical_frequencies_at_gamma_cm-1": [-117, 91, 130, 141, 144, 174, 210, 224, 262, 267, 277, 281, 304, 311, 319, 327, 361, 381, 427, 436, 436, 519, 541, 572, 663, 733, 922, 971, 1004, 1021], "highest_longitudinal_frequency_at_gamma_cm-1": 1083, "frequencies_at_zone_boundary_cm-1": {"q = (0, 0, 1/2)": [-120, 50, 84, 89, 99, 136, 144, 162, 168, 175, 204, 264, 273, 283, 289, 295, 299, 316, 348, 371, 410, 415, 423, 427, 510, 525, 560, 657, 716, 858, 1041, 1080, 1092], "q = (1, 0, 1/2)": [-107, 79, 95, 108, 109, 138, 142, 147, 169, 196, 251, 272, 275, 275, 283, 291, 302, 310, 348, 378, 404, 418, 430, 457, 517, 556, 560, 657, 725, 847, 1041, 1080, 1091], "q = (1, 0, 0)": [-103, 56, 57, 58, 117, 120, 143, 145, 186, 230, 239, 266, 271, 285, 287, 299, 312, 338, 353, 370, 399, 427, 439, 477, 522, 571, 627, 663, 923, 957, 975, 1005, 1021], "q = (1/2, 1/2, 1/2)": [-81, 63, 73, 103, 105, 108, 124, 179, 204, 214, 235, 265, 320, 351, 359, 370, 377, 384, 400, 407, 427, 430, 470, 479, 487, 506, 558, 767, 783, 922, 1049, 1066, 1066], "q = (1/2, 1/2, 0)": [73, 85, 110, 153, 168, 170, 187, 217, 229, 246, 252, 262, 317, 321, 338, 345, 356, 367, 383, 401, 429, 440, 483, 494, 502, 516, 566, 804, 819, 917, 1006, 1007, 1017]}, "dispersion_cm-1": {"(ζ, 0, 0)": {"ζ = 0": [-117, 0, 0, 0, 94, 130, 142, 144, 205, 223, 255, 267, 277, 281, 295, 304, 319, 327, 361, 381, 390, 431, 436, 460, 521, 572, 632, 663, 922, 961, 973, 1006, 1021], "ζ = 1/2*": [-110, 29, 34, 69, 88, 125, 143, 146, 197, 227, 248, 267, 274, 284, 291, 301, 314, 332, 356, 376, 395, 428, 438, 470, 521, 571, 630, 663, 922, 959, 974, 1005, 1021], "ζ = 1": [-103, 56, 57, 58, 117, 120, 143, 145, 186, 230, 239, 266, 271, 285, 287, 299, 312, 338, 353, 370, 399, 427, 439, 477, 522, 571, 627, 663, 923, 957, 975, 1005, 1021]}, "(0, ζ, 0)": {"ζ = 0": [0, 0, 0, 19, 91, 141, 143, 174, 210, 214, 224, 262, 275, 277, 304, 311, 319, 327, 334, 361, 381, 427, 436, 505, 519, 541, 663, 733, 891, 922, 971, 1004, 1021], "ζ = 1/2*": [64, 92, 112, 152, 168, 170, 187, 216, 227, 248, 252, 263, 317, 322, 337, 344, 356, 367, 383, 403, 420, 448, 482, 495, 501, 517, 566, 804, 819, 917, 1006, 1007, 1017], "ζ = 1": [-103, 56, 57, 58, 117, 120, 143, 145, 186, 230, 239, 266, 271, 285, 287, 299, 312, 338, 353, 370, 399, 427, 439, 477, 522, 571, 627, 663, 923, 957, 975, 1005, 1021]}, "(0, 0, ζ)": {"ζ = 0": [-117, 0, 0, 0, 91, 130, 141, 144, 177, 210, 224, 262, 267, 277, 281, 304, 312, 319, 327, 363, 386, 429, 436, 451, 519, 543, 572, 663, 740, 942, 971, 1021, 1083], "ζ = 1/4*": [-119, 58, 59, 73, 103, 114, 139, 152, 170, 193, 211, 264, 272, 277, 285, 302, 304, 316, 340, 368, 398, 424, 431, 435, 515, 533, 566, 660, 727, 891, 1014, 1050, 1090], "ζ = 1/2": [-120, 50, 84, 89, 99, 136, 144, 162, 168, 175, 204, 264, 273, 283, 289, 295, 299, 316, 348, 371, 410, 415, 423, 427, 510, 525, 560, 657, 716, 858, 1041, 1080, 1092]}}, "density_of_states": {"bin_width_cm-1": 100, "percent_of_modes": [8, 16, 16, 20, 13, 7, 2, 4, 2, 2, 9], "percent_imaginary": 1.2}, "mean_frequency_cm-1": null, "zero_point_energy_meV_per_atom": null, "vibrational_entropy_J_per_K_mol_atoms": null, "isochoric_heat_capacity_J_per_K_mol_atoms": null}, "ground_state": {"method": "r²SCAN+rVV10", "program": "our DFT code", "energy_above_hull_meV_per_atom": 31, "magnetic_order": "none"}, "notes_on_the_results": {"notes": ["There are imaginary modes at 5 of the 6 wavevectors that were calculated. The lowest calculated mode is 120i cm⁻¹ at q = (0, 0, 1/2). It has 62% of its kinetic energy on Mo and 34% on O, and moves the atoms mostly along b. O moves furthest. So the crystal would distort at 0 K, unless zero-point motion prevents it. Heat can make such a structure stable, which harmonic phonons can't show.", "The sums over the modes don't count as values, since they need every mode to be real. With every imaginary mode, which is 1.2% of all, taken as a real one of the same size, the sums over the zone give a mean frequency of 408 cm⁻¹, a zero-point energy of 75.9 meV per atom, and at 298 K an entropy of 19.0 and a heat capacity of 18.0 J/(K·mol of atoms). The lowest gap in the spectrum runs from 961 to 971 cm⁻¹."]}, "run_times": {"this_property": ["Our DFT code, r²SCAN+rVV10 single point (11 atoms, 160 k-points): 26 s on 4 vCPUs (AMD EPYC).", "Our DFT code, r²SCAN+rVV10 single point, 176 runs: from 6 s (11 atoms, 160 k-points) to 27 s (22 atoms, 80 k-points) on 16 vCPUs, summing to 41 min.", "Our DFT code, r²SCAN DFPT permittivity and Born charges with their ground state (11 atoms, 100 k-points, further k-points of its own for the field's response): 14 s on 16 vCPUs (AMD EPYC).", "phonopy, phonon spectrum and thermal properties from given force constants (11 atoms): 15 s on 4 vCPUs (Intel Xeon).", "phonopy, phonon density of states from given force constants (11 atoms): 7 s on 4 vCPUs (Intel Xeon).", "phonopy, phonon dispersion from given force constants (11 atoms): 1 s on 4 vCPUs (Intel Xeon).", "Together these used 11 vCPU-hours."]}}